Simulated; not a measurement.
{"formula": "CdO", "space_group": "Pm-3n", "property": "effective masses", "method": {"name": "r²SCAN without spin–orbit coupling or phonons, as the bare bands' conductivity masses, averaged over each edge's carriers at 300 K", "program": "The DFT code and BoltzTraP2 26.3.1"}, "notes": ["The distance to the next band is the least at one k-point, among the states within 0.1 eV of the edge.", "The remaining notes are on the crystal's structure and ground state.", "The gap of an oxide of Zn, Cd, In or tetravalent Sn in r²SCAN is often half the real one."], "caution": "Some of these results are doubtful; see the notes after them.", "structure": {"cell": {"a": 6.216}, "sites": [["Cd", "6c", 0.25, 0, 0.5], ["O", "6d", 0.25, 0.5, 0]], "relaxed_in": "r²SCAN", "starting_structure": "a calculated one from the Open Quantum Materials Database"}, "values": {"electron_mass_mₑ": 0.17, "electron_density_of_states_mass_mₑ": 0.15, "effective_density_of_conduction_states_at_300_K_per_cm3": 1.5e+18, "conduction_bottom_at": "Γ", "distance_to_the_next_conduction_band_eV": 4.56, "hole_mass_mₑ": 1.8, "hole_density_of_states_mass_mₑ": 4.4, "effective_density_of_valence_states_at_300_K_per_cm3": 2.3e+20, "valence_top_at": "Γ", "distance_to_the_next_valence_band_eV": 0.0}, "measured": ["Measured on CdO (Fm-3m): electron mass 0.3 m_e.", "Measured on CdO (Fm-3m): electron mass 0.14 m_e."], "ground_state": {"method": "r²SCAN", "program": "dft", "energy_above_hull_meV_per_atom": 167, "magnetic_order": "none"}, "notes_on_the_results": {"notes": ["Three bands meet at the valence top, to within 5 meV.", "The gap of these bands, 0.59 eV, is well under HSE06's with spin–orbit coupling, 1.54, so a light band's mass is probably too light.", "The remaining notes are on the crystal's structure and ground state.", "The crystal lies 167 meV per atom above another structure of this formula, a measured one (COD 9006671) in space group Fm-3m."], "on_the_method": {"known_error": "These bands' gap is far from HSE06's, which our tests don't cover, and a light band's mass can then be off by a factor of two or more."}}, "run_times": {"this_property": ["r²SCAN single point with band energies, 3 runs (12 atoms, 5×5×5 k-mesh): from 9 s (bands at 22 k-points) to 10 s (bands at 19 k-points) on 4 vCPUs (AMD EPYC), summing to 29 s.", "r²SCAN single point with band energies, 4 runs (12 atoms, 5×5×5 k-mesh): from 8 s (bands at 82 k-points) to 11 s (bands at 320 k-points) on 16 vCPUs (AMD EPYC), summing to 38 s.", "BoltzTraP2, band interpolation and Boltzmann transport (12 atoms, 5 bands, 298 irreducible k-points): 7 s on 4 vCPUs (AMD EPYC).", "Together these used 13 vCPU-minutes."]}}